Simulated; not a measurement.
{"material": "amorphous SiO₂/largely crystalline HfO₂ with an oxide layer of 75% Ga and 25% Tl", "family": "dipole layers between amorphous silica and largely crystalline hafnia", "design": {"dopant": "Tl", "codopant": "Ga", "share": 75}, "added_cations_1e14_per_cm2": {"Ga": 5.44, "Tl": 1.81}, "method": "Learned potentials made this structure. NEP89 quenched the two films, and PET-MAD relaxed them, and then, with every mass set to 25 u, melted the middle of the stack at 5000 K, held it at 3200 K for 4.5 ps, cooled it to 1400 K in 9 ps and then to 100 K, and relaxed it. r²SCAN at 500 eV (PAW, Γ point, dipole correction) then relaxed it for up to 12 steps, towards 0.12 eV/Å. Atoms tagged 0 stayed where the potentials put them, and those tagged 2 moved as one body. The undoped stacks' and crystalline oxides' values were calculated beforehand in the DFT code, with the same PAW files. A threshold shift is the vacuum step of a blank, which is the same stack with a layer of HfO₂, less this stack's.", "check_against_measurements": "This method missed its check: for six elements, differences between mean shifts were 0.32 V off, where 0.25 was allowed and predicting no change gives 0.44. That supports a large change's direction, and not its size. The other quantities are unchecked. No measured shift was compared for Ga. No measured shift was compared for Tl.", "limits": "There is no silicon channel, gate metal or fixed charge, and the layer was put at the interface by hand. The potentials have no explicit long-range electrostatics. PET-MAD's energies favour large dipoles more than r²SCAN's do, so it probably exaggerates differences between layers. The slab's free faces can set its gap. The melt's height is fixed by an assumed volume for each oxide, which the added thickness mostly repeats.", "note": "This is one small glass. Its step scatters from glass to glass by 0.6 to 1.2 V, depending on the layer, so only the mean of many is a prediction. A state's shares are as the DFT code divides it among the atoms, and another division would give other shares.", "zero_of_the_shifts": "The blank only adds HfO₂ to HfO₂, which should shift nothing, yet its vacuum step lies 0.26 ± 0.05 V from that of the stack with no layer, for an unknown cause. So the zero of these shifts is unsure by about that much, and those from the blank were mostly more negative than the measured ones.", "threshold_shift_of_all_cells_V": {"mean": -0.435, "standard_error": 0.077, "cells": 125, "mean_from_the_stack_with_no_layer": -0.174}, "r2SCAN": {"vacuum_step_hafnia_less_silica_eV": -0.745, "slab_gap_eV": 3.642, "highest_filled_state_shares": {"O": 0.95, "Si": 0.0, "Hf": 0.05, "Tl": 0.0, "Ga": 0.0}, "lowest_empty_state_shares": {"O": 0.54, "Si": 0.01, "Hf": 0.15, "Tl": 0.03, "Ga": 0.27}, "threshold_shift_V": -0.357, "largest_force_left_eV_per_angstrom": 0.039, "dopants": {"Ga": {"effective_coordination_number": 3.97, "oxygen_bond_angstrom": 1.872, "share_of_its_oxygens_on_Si": 0.11, "share_of_its_oxygens_on_Hf": 0.78}, "Tl": {"effective_coordination_number": 4.24, "oxygen_bond_angstrom": 2.76, "share_of_its_oxygens_on_Si": 0.44, "share_of_its_oxygens_on_Hf": 0.78}}, "Si_O_Si_bridges": 46, "oxygens_on_one_Si": 4, "O_O_bonds": 0}, "structure_from_the_learned_potentials": {"cell_angstrom": [10.5, 10.5, 29.0], "elements": "O Si O Si O O Si Si O Si O Si O O O O Si O O O O Si Si O O O Si O O O O O Si O O O O Si O O O O Si O O Si Si Si O O O Si O O Si O O O O O O Si Si O O O O O Si Si Si Si O O O O O Hf O Hf O Hf O O O O Hf O O O Hf O O O Hf Hf O O O O O Hf O O O Hf O O O O O Hf Hf Hf Hf Hf Hf O O Hf O O O O Hf Hf O Hf O O Hf O Hf O O O O Hf Hf Hf O O O O Tl O O Ga Ga O O O Ga O Tl Ga Ga O O O Ga O", "tags": "110001111000001110101000011001101010100010010100000011001001111111111100121211121111221212211211111221221222122112122122212212122222111122121211111111111111111111", "positions_angstrom": [[9.308, 0.748, 16.222], [6.826, 2.532, 11.368], [5.775, 4.204, 5.645], [0.482, 7.724, 6.288], [7.397, 4.171, 7.655], [2.826, 3.691, 10.066], [5.65, 10.356, 10.984], [2.372, 8.984, 12.739], [6.398, 3.761, 12.373], [7.151, 4.893, 6.208], [1.87, 5.605, 8.524], [2.647, 4.184, 8.534], [4.549, 8.046, 6.546], [10.038, 4.964, 7.52], [6.911, 2.753, 9.762], [6.052, 5.539, 10.692], [5.903, 6.935, 9.955], [0.224, 9.252, 5.744], [7.32, 7.764, 9.971], [6.677, 8.81, 7.659], [5.788, 1.317, 11.68], [1.114, 0.074, 6.197], [10.056, 5.0, 5.889], [2.691, 8.866, 8.449], [0.391, 0.531, 7.565], [9.322, 5.284, 12.478], [2.646, 4.039, 11.64], [0.072, 7.45, 7.864], [1.223, 1.496, 5.415], [10.195, 5.956, 10.04], [0.216, 1.232, 12.218], [8.544, 4.627, 5.384], [3.38, 8.842, 9.96], [0.797, 4.043, 5.408], [2.397, 2.686, 12.479], [3.434, 2.932, 5.7], [6.855, 10.266, 9.892], [5.918, 7.465, 7.177], [4.088, 4.281, 7.799], [10.306, 6.548, 5.406], [3.759, 8.355, 13.406], [8.363, 1.619, 7.75], [0.286, 5.98, 8.544], [1.431, 5.091, 11.871], [2.669, 10.062, 6.25], [5.516, 5.127, 12.145], [9.507, 0.617, 8.372], [7.537, 9.067, 9.005], [5.611, 6.534, 8.47], [2.092, 7.518, 6.236], [8.942, 9.605, 8.477], [4.738, 3.371, 6.602], [8.307, 2.068, 11.861], [9.812, 1.103, 9.857], [7.131, 2.637, 8.14], [1.788, 3.089, 7.662], [10.259, 3.472, 10.777], [5.706, 2.26, 7.373], [6.842, 6.506, 6.24], [3.853, 5.336, 17.927], [4.522, 7.716, 10.323], [9.773, 1.994, 11.166], [5.375, 8.107, 13.244], [3.973, 4.715, 12.224], [1.253, 1.42, 14.54], [2.278, 8.628, 11.13], [5.868, 9.203, 12.12], [4.218, 10.225, 10.221], [1.633, 1.36, 12.993], [10.396, 4.997, 11.332], [1.808, 2.898, 6.024], [3.081, 8.616, 6.884], [7.229, 0.331, 17.901], [2.059, 9.039, 23.612], [0.553, 5.418, 17.646], [5.559, 9.036, 23.608], [5.453, 8.011, 19.599], [7.13, 7.408, 16.1], [0.232, 2.989, 18.06], [3.81, 2.639, 23.174], [3.805, 2.843, 17.865], [3.862, 1.492, 19.424], [2.932, 7.897, 18.311], [5.714, 2.69, 19.412], [3.812, 4.109, 21.783], [7.311, 4.107, 21.792], [5.504, 4.127, 17.977], [2.068, 6.596, 23.556], [2.105, 2.631, 19.753], [0.309, 4.112, 21.795], [7.308, 2.634, 23.178], [6.376, 8.375, 14.484], [5.597, 0.24, 19.973], [9.058, 6.595, 23.563], [3.802, 6.587, 19.519], [0.33, 1.496, 19.522], [1.261, 0.942, 17.511], [7.567, 8.328, 17.954], [2.24, 5.359, 19.93], [2.063, 3.787, 23.604], [7.313, 1.382, 21.592], [1.736, 9.571, 18.062], [3.817, 6.637, 21.598], [0.302, 1.386, 21.597], [8.808, 5.721, 19.84], [5.562, 5.226, 22.08], [0.307, 9.357, 21.798], [7.312, 6.635, 21.601], [5.803, 3.596, 16.026], [3.808, 9.357, 21.791], [9.057, 3.786, 23.612], [9.385, 4.425, 18.494], [2.153, 4.054, 18.305], [3.81, 7.888, 23.184], [0.296, 2.068, 16.116], [0.309, 7.89, 23.191], [9.059, 5.227, 22.088], [9.029, 8.453, 15.743], [5.56, 1.343, 23.544], [7.309, 7.887, 23.188], [3.808, 1.382, 21.592], [9.097, 0.359, 19.927], [7.311, 9.354, 21.794], [5.561, 6.593, 23.557], [5.662, 9.534, 18.286], [0.308, 2.639, 23.182], [7.768, 3.527, 17.716], [5.56, 10.471, 22.075], [0.311, 6.638, 21.606], [9.057, 9.038, 23.616], [2.058, 10.474, 22.081], [5.557, 3.785, 23.604], [7.117, 6.816, 19.437], [1.988, 0.085, 19.914], [10.359, 9.224, 18.224], [9.109, 2.889, 19.835], [2.057, 1.347, 23.548], [9.058, 10.474, 22.082], [7.487, 1.632, 19.507], [2.062, 5.228, 22.082], [0.19, 6.276, 14.915], [9.055, 1.344, 23.555], [9.302, 3.552, 15.218], [6.754, 5.942, 17.609], [4.026, 1.856, 15.441], [5.614, 5.43, 19.883], [2.61, 0.103, 12.766], [3.408, 7.681, 16.426], [1.47, 5.426, 15.93], [1.799, 8.757, 16.131], [7.787, 5.686, 15.168], [5.177, 8.199, 16.716], [8.872, 9.789, 17.332], [2.981, 6.268, 15.465], [8.368, 10.408, 13.92], [0.348, 8.147, 15.11], [7.561, 3.885, 15.854], [5.663, 6.507, 12.983], [3.919, 0.026, 17.975], [0.979, 8.612, 13.448], [9.352, 5.221, 14.262], [1.8, 3.639, 16.126]]}, "structure_after_r2SCAN": {"cell_angstrom": [10.5, 10.5, 29.0], "elements": "O Si O Si O O Si Si O Si O Si O O O O Si O O O O Si Si O O O Si O O O O O Si O O O O Si O O O O Si O O Si Si Si O O O Si O O Si O O O O O O Si Si O O O O O Si Si Si Si O O O O O Hf O Hf O Hf O O O O Hf O O O Hf O O O Hf Hf O O O O O Hf O O O Hf O O O O O Hf Hf Hf Hf Hf Hf O O Hf O O O O Hf Hf O Hf O O Hf O Hf O O O O Hf Hf Hf O O O O Tl O O Ga Ga O O O Ga O Tl Ga Ga O O O Ga O", "tags": "110001111000001110101000011001101010100010010100000011001001111111111100121211121111221212211211111221221222122112122122212212122222111122121211111111111111111111", "positions_angstrom": [[9.495, 0.94, 16.34], [6.846, 2.533, 11.367], [5.775, 4.204, 5.645], [0.482, 7.724, 6.288], [7.397, 4.171, 7.655], [2.845, 3.701, 10.06], [5.672, 10.36, 10.991], [2.449, 9.058, 12.769], [6.429, 3.776, 12.359], [7.151, 4.893, 6.208], [1.87, 5.605, 8.524], [2.647, 4.184, 8.534], [4.549, 8.046, 6.546], [10.038, 4.964, 7.52], [6.927, 2.759, 9.76], [6.074, 5.557, 10.69], [5.906, 6.946, 9.952], [0.224, 9.252, 5.744], [7.331, 7.763, 9.961], [6.677, 8.81, 7.659], [5.798, 1.328, 11.671], [1.114, 0.074, 6.197], [10.056, 5.0, 5.889], [2.691, 8.866, 8.449], [0.391, 0.531, 7.565], [9.416, 5.378, 12.544], [2.681, 4.079, 11.628], [0.072, 7.45, 7.864], [1.223, 1.496, 5.415], [10.19, 5.956, 10.038], [0.261, 1.26, 12.237], [8.544, 4.627, 5.384], [3.387, 8.856, 9.967], [0.797, 4.043, 5.408], [2.427, 2.741, 12.475], [3.434, 2.932, 5.7], [6.862, 10.271, 9.88], [5.918, 7.465, 7.177], [4.088, 4.281, 7.799], [10.306, 6.548, 5.406], [3.831, 8.409, 13.414], [8.363, 1.619, 7.75], [0.286, 5.98, 8.544], [1.474, 5.139, 11.84], [2.669, 10.062, 6.25], [5.556, 5.151, 12.149], [9.507, 0.617, 8.372], [7.537, 9.067, 9.005], [5.611, 6.534, 8.47], [2.092, 7.518, 6.236], [8.942, 9.605, 8.477], [4.738, 3.371, 6.602], [8.322, 2.051, 11.858], [9.835, 1.13, 9.851], [7.131, 2.637, 8.14], [1.788, 3.089, 7.662], [10.256, 3.499, 10.834], [5.706, 2.26, 7.373], [6.842, 6.506, 6.24], [4.07, 5.588, 18.017], [4.519, 7.715, 10.315], [9.799, 2.001, 11.18], [5.445, 8.131, 13.268], [4.009, 4.753, 12.214], [1.315, 1.566, 14.564], [2.309, 8.678, 11.164], [5.921, 9.204, 12.112], [4.245, 10.228, 10.216], [1.681, 1.421, 13.018], [10.424, 5.033, 11.354], [1.808, 2.898, 6.024], [3.081, 8.616, 6.884], [7.421, 0.566, 18.008], [2.276, 9.308, 23.706], [0.759, 5.622, 17.712], [5.776, 9.306, 23.701], [5.675, 8.247, 19.695], [7.302, 7.602, 16.17], [0.432, 3.201, 18.144], [4.027, 2.909, 23.268], [4.002, 3.089, 17.964], [4.065, 1.73, 19.512], [3.151, 8.144, 18.418], [5.92, 2.932, 19.503], [4.029, 4.378, 21.877], [7.528, 4.377, 21.886], [5.702, 4.361, 18.074], [2.285, 6.866, 23.65], [2.302, 2.876, 19.847], [0.526, 4.381, 21.889], [7.526, 2.904, 23.272], [6.456, 8.392, 14.5], [5.805, 0.489, 20.064], [9.276, 6.864, 23.657], [4.03, 6.828, 19.616], [0.54, 1.732, 19.622], [1.476, 1.155, 17.566], [7.763, 8.562, 18.042], [2.461, 5.606, 20.015], [2.28, 4.057, 23.697], [7.53, 1.652, 21.686], [1.931, 9.799, 18.142], [4.034, 6.907, 21.691], [0.518, 1.655, 21.691], [9.02, 5.949, 19.923], [5.779, 5.496, 22.174], [0.524, 9.627, 21.892], [7.529, 6.905, 21.695], [5.998, 3.825, 16.13], [4.025, 9.627, 21.885], [9.274, 4.056, 23.705], [9.58, 4.64, 18.586], [2.355, 4.296, 18.413], [4.028, 8.158, 23.278], [0.476, 2.262, 16.196], [0.526, 8.16, 23.285], [9.276, 5.497, 22.181], [9.187, 8.631, 15.823], [5.777, 1.613, 23.638], [7.526, 8.157, 23.282], [4.025, 1.652, 21.686], [9.305, 0.607, 20.005], [7.528, 9.624, 21.887], [5.778, 6.863, 23.651], [5.853, 9.772, 18.39], [0.525, 2.909, 23.276], [7.968, 3.724, 17.823], [5.777, 10.74, 22.168], [0.528, 6.908, 21.7], [9.274, 9.308, 23.71], [2.275, 10.744, 22.174], [5.774, 4.055, 23.698], [7.342, 7.06, 19.533], [2.19, 0.326, 19.995], [10.56, 9.44, 18.318], [9.326, 3.142, 19.944], [2.274, 1.617, 23.642], [9.274, 10.744, 22.175], [7.695, 1.886, 19.6], [2.279, 5.497, 22.175], [0.365, 6.44, 14.978], [9.272, 1.614, 23.648], [9.485, 3.741, 15.312], [6.984, 6.168, 17.698], [4.116, 2.24, 15.482], [5.837, 5.677, 19.969], [2.676, 0.178, 12.788], [3.599, 7.878, 16.54], [1.655, 5.609, 15.994], [1.97, 8.932, 16.222], [7.967, 5.875, 15.245], [5.37, 8.428, 16.814], [9.05, 10.0, 17.467], [3.176, 6.458, 15.581], [8.502, 10.576, 14.067], [0.507, 8.314, 15.216], [7.758, 4.099, 15.968], [5.71, 6.527, 12.99], [4.121, 0.27, 18.074], [1.072, 8.732, 13.525], [9.518, 5.399, 14.329], [2.002, 3.821, 16.184]]}, "run_times": ["melt and quench of 2 cells with the learned potential PET-MAD, 64 runs (162 atoms): 3,101 to 7,456 s each on 4 vCPUs (AMD EPYC, Intel Xeon).", "r²SCAN relaxation, 126 runs (162 atoms): 112 to 1,014 s each on 16 vCPUs (AMD EPYC, Intel Xeon).", "HSE06 single point, 4 runs (162 atoms): 435 to 557 s each on 16 vCPUs (AMD EPYC)."]}